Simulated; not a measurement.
{"subject": "Diffusion of one Bi adatom on bare Ge(100), with buckled dimers (p(2×2))", "series": ["Adatoms on bare Ge(100), with buckled dimers (p(2×2)), in which the adatom changes", "Bi adatoms on bare faces of compounds and semiconductors, in which the substrate changes"], "substrate": "The cell has Ge₅₆H₁₆ and one adatom, in 11.31 × 11.31 Å at 90°, and is 25.2 Å high. The slab was cut from the bulk crystal, with 7 atomic layers and an H-capped back. The lowest 2 layers and their H are held. Its lattice constants are r²SCAN+rVV10's. The p(2×2) buckling stands in for the real face's closely related c(4×2). The clean slab was relaxed in each semilocal method, also from one random shake, after which it distorted by up to 0.13 Å in PBEsol (which lowers the cell by 0.02 eV). Each method keeps its own lowest structure, and the others' began from r²SCAN+rVV10's.", "method": {"r²SCAN+rVV10": "Plane-wave PAW in the DFT code, with a cutoff of 510 eV (the middle of a smooth one), 2 × 2 k-points shifted off Γ, Gaussian smearing of 0.01 eV extrapolated to zero, and a dipole correction. Spin is collinear, with a free moment. Each site and saddle is converged to 0.03 eV/Å on DFT's own forces, and each saddle's DFT curvature along its path is negative or nearly zero, unless a doubt says otherwise. Forces had an SCF tolerance of 1e-6 eV an atom, which is looser than the default. Each energy had the default, and the program's search for lower electronic states.", "rev-vdW-DF2": "Converged in the same way in the same cell, with a cutoff of 510 eV. r²SCAN+rVV10's points didn't give its barriers, so it had a search of its own, from those paths.", "PBEsol": "Converged in the same way in the same cell, with a cutoff of 510 eV. r²SCAN+rVV10's points didn't give its barriers, so it had a search of its own, from those paths.", "HSE06+D3(BJ)": "Single points on r²SCAN+rVV10's structures, at 510 eV, with the search for lower electronic states. D3 has its published weights, under which its coefficients can jump along a path, so the barriers are HSE06's without it. Only each route's highest saddle was repeated.", "search": "The learned potential PET-MAD-S v1.6.0, corrected to this case's 610 r²SCAN+rVV10 points, proposed the structures. From 19 unlike places it found 37 sites and traced 139 paths between sites. Exchange with the surface's atoms isn't covered. Every energy here is DFT's, but which sites a saddle joins, and the stability of each point in other directions, rest on that corrected potential. One more round let routes stop at minima beneath the surface that lie above the lowest site, and gave no clearly lower route on the corrected potential.", "left_out": "The energies have no zero-point or thermal part, and no spin–orbit coupling. The cell is neutral, and the surface has no defects but those named."}, "known_errors": ["Against 87 measured barriers on flat faces, mostly of metals, r²SCAN+rVV10's median error is 26% (0.08 eV), more often too high than too low, which misses our mark of 20%. Between cases that share an adatom or a substrate and differ by over 0.1 eV, it has the right order in 169 of 186 pairs, with a mean error of 47% of the mean difference. The measurements have errors too, and those of different laboratories sometimes differ severalfold. Only 9 of them aren't on metals (Ge(001), Si(001), TiO2(110), graphene), and there the median error is 31% (0.09 eV), or 26% in PBEsol.", "Against 26 measured adsorption energies of metal atoms, nearly all on metals, r²SCAN+rVV10's median error is 26% (0.53 eV; always guessing the measured median gives 15%), and it binds too strongly in 21. That misses our mark of 10%.", "A harder search from other starts, begun on another potential, was made for 19 random cases of this sort (4 slower ones, on the less symmetric faces above all, had not ended, and may do worse). It changed 1 of 18 barriers by over 0.03 eV (+0.12 eV), and 3 more had a value in only one of the searches. Rearranged structures are only met by chance, and it met one over 0.1 eV below the usual search's lowest in 4 of those cases. In one its lowest site was 0.1 eV (3%) lower.", "Thicker or wider slabs of this sort weren't tried with an adatom."], "meanings": "An adsorption energy is from the clean slab and the free atom, and is negative where the atom binds. A barrier for hopping is the highest saddle on the lowest route that was found from the adatom's lowest site to a copy of it, less that site's energy. A structure counts as rearranged, and not as a site, if an atom of the slab has left its place, or if the adatom lies over 2 Å below where it would touch the slab from above (by covalent radii).", "doubts": ["Some of these results are doubtful; see the notes after them."], "energies_eV": {"barrier for hopping, in the easiest direction": {"r²SCAN+rVV10": 0.422, "HSE06": 0.392}, "barrier for hopping, in any other direction": {"r²SCAN+rVV10": 0.668, "HSE06": 0.778}, "adsorption energy": {"r²SCAN+rVV10": -2.348, "rev-vdW-DF2": -2.614, "PBEsol": -2.626, "HSE06+D3(BJ)": -2.497}, "adsorption energy in the rearranged structure": {"r²SCAN+rVV10": -2.567}}, "not_found": ["rev-vdW-DF2 has no barrier for hopping in the easiest direction, as its search ended with no route whose site and highest saddle it had both matched to converged ones.", "PBEsol has no barrier for hopping in the easiest direction, as its search ended with no route whose site and highest saddle it had both matched to converged ones."], "agreement_between_methods": ["The barrier for hopping spans 0.030 eV among these 2 methods, or 7% of their mean size.", "The adsorption energy spans 0.278 eV among these 4 methods, or 11% of their mean size.", "They agree on the sign of each energy that more than one of them gives."], "routes_in_r²SCAN+rVV10": {"barrier for hopping, in the easiest direction": "The route runs along the dimer rows. On the corrected potential the route has 8 moves, of 0.0, 3.5, 3.5, 0.6, 3.2, 3.2, 0.6 and 0.1 Å, and advances by (-5.7, -5.6) Å. A move of under 0.3 Å is the surface's own rearrangement, such as a dimer's flip.", "barrier for hopping, in any other direction": "The route runs across the dimer rows. On the corrected potential the route has 14 moves, of 0.1, 0.4, 1.5, 0.4, 1.3, 0.1, 0.6, 1.9, 0.1, 0.9, 0.2, 1.9, 0.6 and 0.1 Å, and advances by (-5.6, 5.7) Å. A move of under 0.3 Å is the surface's own rearrangement, such as a dimer's flip."}, "sites_and_saddles_in_r²SCAN+rVV10": {"lowest site": {"nearest_neighbours_A": "1 Ge at 2.73, 1 Ge at 2.77, 1 Ge at 2.80", "height_over_the_clean_slab's_outermost_atom_A": 0.79, "most_displaced_atom_of_the_slab": "Ge, by 0.58 Å", "adatom's_Bader_charge_e": 0.19, "adatom's_Hirshfeld_moment_muB": -0.01, "cell's_moment_muB": 1.0, "highest_filled_and_lowest_empty_level_at_the_sampled_k_points_from_the_vacuum_eV": {"r²SCAN+rVV10": [-4.74, -4.3], "HSE06+D3(BJ)": [-4.82, -4.1]}, "atoms_around_the_adatom_A": "Bi 0.00 0.00 0.00; Ge 2.40 0.31 -1.28; Ge -0.28 -2.43 -1.29; Ge 0.43 -0.44 -2.73; Ge -1.07 1.09 -3.89; Ge -2.54 2.41 -2.41"}, "saddle of the hop in the easiest direction": {"energy_over_the_lowest_site_eV": 0.422, "nearest_neighbours_A": "1 Ge at 2.76, 1 Ge at 2.81", "height_over_the_clean_slab's_outermost_atom_A": 1.55, "most_displaced_atom_of_the_slab": "Ge, by 0.94 Å, with its neighbours 1 Ge at 2.52, 2 Ge at 2.53 Å", "adatom's_Bader_charge_e": 0.23, "adatom's_Hirshfeld_moment_muB": 0.0, "highest_filled_and_lowest_empty_level_at_the_sampled_k_points_from_the_vacuum_eV": {"HSE06+D3(BJ)": [-4.71, -4.36]}, "adatom's_rough_share_of_the_motion_along_the_path": 0.56, "atoms_around_the_adatom_A": "Bi 0.00 0.00 0.00; Ge 1.73 0.70 -2.02; Ge -1.08 -1.69 -1.97; Ge -2.99 0.03 -1.56; Ge -0.01 2.47 -2.33; Ge 0.76 -1.01 -3.46; Ge -2.08 1.59 -3.26"}, "saddle of the hop in another direction": {"energy_over_the_lowest_site_eV": 0.668, "nearest_neighbours_A": "1 Ge at 2.71, 1 Ge at 2.89, 1 Ge at 3.15", "height_over_the_clean_slab's_outermost_atom_A": 0.58, "most_displaced_atom_of_the_slab": "Ge, by 0.97 Å, with its neighbours 2 Ge at 2.44, 1 Ge at 2.47 Å", "adatom's_Bader_charge_e": 0.34, "adatom's_Hirshfeld_moment_muB": 0.09, "cell's_moment_muB": 1.0, "highest_filled_and_lowest_empty_level_at_the_sampled_k_points_from_the_vacuum_eV": {"r²SCAN+rVV10": [-4.84, -4.47], "HSE06+D3(BJ)": [-4.87, -4.32]}, "adatom's_rough_share_of_the_motion_along_the_path": 0.45, "atoms_around_the_adatom_A": "Bi 0.00 0.00 0.00; Ge 2.42 -0.67 -1.01; Ge 0.33 -1.65 -2.35; Ge -1.20 2.82 -0.72; Ge -0.52 -3.33 -0.70; Ge -2.47 1.34 -2.27; Ge -1.05 -0.09 -3.67; Ge -4.13 0.26 -0.70"}, "other site 1": {"energy_over_the_lowest_site_eV": 0.095, "nearest_neighbours_A": "1 Ge at 2.71, 1 Ge at 2.75", "height_over_the_clean_slab's_outermost_atom_A": 1.92, "most_displaced_atom_of_the_slab": "Ge, by 0.95 Å, with its neighbours 2 Ge at 2.52, 1 Ge at 2.53 Å", "adatom's_Bader_charge_e": 0.16, "adatom's_Hirshfeld_moment_muB": 0.85, "cell's_moment_muB": 1.0, "highest_filled_and_lowest_empty_level_at_the_sampled_k_points_from_the_vacuum_eV": {"r²SCAN+rVV10": [-4.77, -4.22]}, "atoms_around_the_adatom_A": "Bi 0.00 0.00 0.00; Ge 0.85 -0.87 -2.42; Ge -0.91 0.89 -2.43; Ge 0.21 2.78 -3.52; Ge -2.81 -0.23 -3.52; Ge 2.82 0.00 -3.58; Ge -0.03 -2.84 -3.57"}, "other site 2": {"energy_over_the_lowest_site_eV": 0.221, "nearest_neighbours_A": "2 Ge at 2.76, 1 Ge at 2.79", "height_over_the_clean_slab's_outermost_atom_A": 0.8, "most_displaced_atom_of_the_slab": "Ge, by 0.98 Å, with its neighbours 2 Ge at 2.53, 1 Ge at 2.55 Å", "adatom's_Bader_charge_e": 0.15, "adatom's_Hirshfeld_moment_muB": 0.0, "atoms_around_the_adatom_A": "Bi 0.00 0.00 0.00; Ge 0.28 2.44 -1.25; Ge -2.44 -0.28 -1.25; Ge -0.44 0.44 -2.72; Ge 1.06 -1.06 -3.92; Ge 2.46 -2.45 -2.42"}, "rearranged structure": {"energy_over_the_lowest_site_eV": -0.219, "nearest_neighbours_A": "2 Ge at 2.74, 1 Ge at 2.80", "height_over_the_clean_slab's_outermost_atom_A": 0.08, "most_displaced_atom_of_the_slab": "Ge, by 2.40 Å, with its neighbours 1 Ge at 2.51, 1 Ge at 2.52, 1 Ge at 2.64 Å", "adatom's_Bader_charge_e": 0.16, "adatom's_Hirshfeld_moment_muB": 0.08, "cell's_moment_muB": 1.0, "highest_filled_and_lowest_empty_level_at_the_sampled_k_points_from_the_vacuum_eV": {"r²SCAN+rVV10": [-4.89, -4.53]}, "atoms_around_the_adatom_A": "Bi 0.00 0.00 0.00; Ge -1.81 -1.20 -1.67; Ge 1.25 1.76 -1.69; Ge 1.88 -2.02 -0.50; Ge -2.75 -2.85 -0.04; Ge 2.90 2.79 -0.09; Ge 2.49 0.33 -3.24; Ge -0.44 -2.37 -3.33"}}, "in_the_other_searches": {"rev-vdW-DF2": {"lowest site": {"nearest_neighbours_A": "1 Ge at 2.77, 1 Ge at 2.80, 1 Ge at 2.84", "size_of_the_adatom's_moment_muB": 0.0}}, "PBEsol": {"lowest site": {"nearest_neighbours_A": "1 Ge at 2.73, 1 Ge at 2.78, 1 Ge at 2.79", "size_of_the_adatom's_moment_muB": 0.0}}}, "clean_surface": {"band_edges_on_a_Γ_centred_2x2_mesh_from_the_vacuum_eV": {"r²SCAN+rVV10": [-4.95, -4.65], "HSE06+D3(BJ)": [-5.05, -4.41]}, "the_same_at_the_k_points_of_the_adatom's_runs,_which_can_miss_the_edges": {"r²SCAN+rVV10": [-5.0, -4.58], "HSE06+D3(BJ)": [-5.1, -4.34]}}, "free_atom": {"moment_muB": {"r²SCAN+rVV10": 3.0, "rev-vdW-DF2": 3.0, "PBEsol": 3.0, "HSE06+D3(BJ)": 3.0}}, "notes_on_the_results": {"doubts": ["The search in r²SCAN+rVV10 ended with a site or path that DFT hadn't converged and that might change a barrier.", "The search in rev-vdW-DF2 and PBEsol stopped at its limit of paths or time, with rival routes untraced, so a barrier may be too high, and the direction that is called the easiest is only the easiest that was found.", "The search met a structure in which the atom has gone beneath the surface, or displaced or reacted with its atoms, and which is 0.22 eV lower in r²SCAN+rVV10. So any barriers are those of a metastable adatom, and the barrier to that structure, which wasn't calculated, may be lower.", "In r²SCAN+rVV10 a path between sites that is lower than the hop leads down into a rearranged structure, on the corrected potential. It wasn't counted as a hop, so the atom may well sink or react before it hops, and no rates are given.", "At the saddle of the hop in the easiest direction an atom far from the adatom has moved by 0.9 Å, so its energy probably depends on the cell's size.", "At the saddle of the hop in another direction an atom far from the adatom has moved by 1.0 Å, so its energy probably depends on the cell's size.", "At the other site 1 an atom far from the adatom has moved by 0.9 Å, so its energy probably depends on the cell's size.", "At the other site 2 an atom far from the adatom has moved by 0.9 Å, so its energy probably depends on the cell's size.", "In r²SCAN+rVV10 the saddle of the hop in the easiest direction and other site 2 have partly filled or nearly touching levels, so the energy and moment there may depend on the cell and the k-mesh, and no polaron was sought."]}, "run_times": ["r²SCAN+rVV10 relaxation of a clean slab (72 atoms): 146 s on 16 vCPUs (AMD EPYC).", "search for sites and paths on the learned potential PET-MAD-S v1.6.0 (73 atoms): 2,582 s on 8 vCPUs (AMD EPYC).", "r²SCAN+rVV10 single points that steer the search in the DFT code, 105 runs (73 atoms): 14 to 45 s each on one H100.", "search for sites and paths on the learned potential PET-MAD-S v1.6.0, corrected to the DFT points so far, 21 runs (73 atoms): 1,533 to 12,650 s each on 16 vCPUs (AMD EPYC, Intel Xeon).", "r²SCAN+rVV10 points that settle a minimum, and its search for lower states, in the DFT code, 11 runs (73 atoms): 33 to 88 s each on one H100.", "r²SCAN+rVV10 points that settle a saddle, and its search for lower states, in the DFT code, 47 runs (73 atoms): 40 to 342 s each on one H100.", "r²SCAN+rVV10 single point of a clean slab, with the search for lower states, in the DFT code (72 atoms): 133 s on 16 vCPUs (AMD EPYC).", "r²SCAN+rVV10 states of a free atom in the DFT code (1 atoms): 66 s on 8 vCPUs (AMD EPYC).", "r²SCAN+rVV10 single point of a clean slab, for its band edges, in the DFT code (72 atoms): 8 s on one H100.", "r²SCAN+rVV10 single points for the adatom's vibrations in the DFT code, 2 runs (73 atoms): 22 to 37 s each on one H100.", "rev-vdW-DF2 relaxation of a clean slab, 2 runs (72 atoms): 37 to 147 s each on 16 vCPUs (AMD EPYC).", "rev-vdW-DF2 single point of a clean slab, with the search for lower states, in the DFT code (72 atoms): 95 s on 16 vCPUs (AMD EPYC).", "rev-vdW-DF2 states of a free atom in the DFT code (1 atoms): 38 s on 8 vCPUs (AMD EPYC).", "rev-vdW-DF2 points that settle a saddle, and its search for lower states, in the DFT code, 7 runs (73 atoms): 34 to 113 s each on one H100.", "rev-vdW-DF2 points that settle a minimum, and its search for lower states, in the DFT code, 4 runs (73 atoms): 32 to 54 s each on one H100.", "rev-vdW-DF2 single points that steer the search in the DFT code, 12 runs (73 atoms): 17 to 29 s each on one H100.", "PBEsol relaxation of a clean slab, 2 runs (72 atoms): 24 to 127 s each on 16 vCPUs (AMD EPYC).", "PBEsol single point of a clean slab, with the search for lower states, in the DFT code (72 atoms): 81 s on 16 vCPUs (AMD EPYC).", "PBEsol states of a free atom in the DFT code (1 atoms): 16 s on 8 vCPUs (AMD EPYC).", "PBEsol points that settle a saddle, and its search for lower states, in the DFT code, 7 runs (73 atoms): 39 to 90 s each on one H100.", "PBEsol points that settle a minimum, and its search for lower states, in the DFT code, 4 runs (73 atoms): 29 to 34 s each on one H100.", "PBEsol single points that steer the search in the DFT code, 12 runs (73 atoms): 14 to 26 s each on one H100.", "HSE06+D3(BJ) single point of a clean slab, with the search for lower states, in the DFT code (72 atoms): 41 s on one H200.", "HSE06+D3(BJ) states of a free atom in the DFT code (1 atoms): 33 s on 8 vCPUs (AMD EPYC).", "HSE06+D3(BJ) single point of a clean slab, for its band edges, in the DFT code (72 atoms): 12 s on one H200.", "HSE06+D3(BJ) single points, with the search for lower states, in the DFT code (73 atoms): 120 s on one H100."]}